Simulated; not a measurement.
{"formula": "VCr2Mn", "space_group": "Immm", "property": "orbital make-up of the electronic states", "method": {"name": "r²SCAN, with Löwdin's projections of the states", "program": "our DFT code", "known_error": "In our tests on 61 crystals, our DFT code and VASP agreed within 0.05 eV on a centre and 1 point on a share nine times in ten, but another choice of orbitals often changes a share by 10 to 60% of itself, and typically moves a centre by 0.1 eV, or by 0.3 for an early metal's d and 0.7 for a metal's p."}, "notes": ["Our DFT code projects the states on free atoms' orbitals, made orthogonal by Löwdin's method, and our own script averages over energy, so counts and shares are approximate.", "A shell's centre is the mean energy of the middle 80% of its filled states, over all its element's atoms, and its marks are the means around their 10% and 90% points. Its count includes its share of the bonds, so a formally empty shell has one too.", "Energies are from the Fermi level, and states are counted down to −12 eV, or −17 for V 3d and Cr 3d. A shell may have gaps between its marks, so its centre is a mean and needn't be a level. Weight in a distant band can pull a mark far out, and the centre too.", "Densities of states are of both spins, and are converged to about 5%, except beside narrow peaks and in dips. Those at the Fermi level are averaged over about 0.1 eV, so beside a steep edge they take in its tail.", "The remaining notes are on the crystal's structure and ground state.", "r²SCAN puts the magnetic metals Cr, Fe and Co too low in energy beside many of their compounds, so one that has been made can seem unstable, most of all where that element is among its competing phases.", "r²SCAN can give a metal moments that are too large, or that the real one lacks, and can choose the wrong order."], "caution": "Some of these results are doubtful; see the notes after them.", "values": {"filled_shells": {"V 3d": {"electrons_per_atom": 3.9, "centre_eV": -1.74, "lower_mark_eV": -3.6, "upper_mark_eV": -0.6}, "Cr 3d": {"electrons_per_atom": 5.1, "centre_eV": -2.26, "lower_mark_eV": -3.7, "upper_mark_eV": -1.0}, "Mn 3d": {"electrons_per_atom": 5.7, "centre_eV": -2.82, "lower_mark_eV": -4.0, "upper_mark_eV": -1.3}}, "states_at_the_fermi_level_per_eV_per_atom": 0.17, "mean_states_per_eV_per_atom_in_ranges_from_the_fermi_level": {"−1.5 to 0 eV": 0.92, "−0.3 to 0 eV": 0.22, "0 to 0.3 eV": 0.15, "0 to 1.5 eV": 0.86}, "shares_at_the_fermi_level_percent": {"V 3d": 23, "Cr 3d": 21, "Mn 3d": 14, "the rest": 42}, "states_at_the_fermi_level_per_eV_per_atom_of_its_element": {"V 3d": 0.15, "Cr 3d": 0.07, "Mn 3d": 0.091}}, "structure": {"cell": {"a": 3, "b": 4.184, "c": 8.406}, "sites": [["V", "2a", 0, 0, 0], ["Cr", "4j", 0.5, 0, 0.2463], ["Mn", "2c", 0.5, 0.5, 0]], "relaxed_in": "r²SCAN", "starting_structure": "a calculated one from the Alexandria database"}, "ground_state": {"method": "r²SCAN", "program": "our DFT code", "energy_above_hull_meV_per_atom": 28, "magnetic_order": "antiferromagnetic"}, "notes_on_the_results": {"notes": ["Within 1.5 eV of the Fermi level the density of states, per eV and atom and averaged over about 0.1 eV, is highest (1.62) at +1.35 eV. Within 1.5 eV of the Fermi level it is lowest (0.14) at +0.15 eV.", "The rest of the states lies in shells that aren't named, such as most elements' outer s, or in no orbital, as between the atoms. At the Fermi level it is so large that the named shells are a poor description. Most metals' empty p shells aren't projected on, so their neighbours' counts and shares take in part of that weight."]}, "run_times": {"this_property": ["Our DFT code, r²SCAN single point with density of states (8 atoms, 540 k-points, 2,816-point k-mesh for the density of states, spin-polarised): 51 s on 16 vCPUs (Intel Xeon)."]}}